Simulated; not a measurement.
{"pair": "Cd–In", "atomic_numbers": [48, 49], "series": ["Short-range repulsion between Cd and another atom", "Short-range repulsion between In and another atom"], "about": "The energy of two neutral atoms as they're pushed together, over that of the separate atoms in the same method. It sets how an ion scatters and slows in plasma etching, sputtering and implantation. Each value is that of the lowest electronic state found with the nuclei at rest. A real collision can be too fast to stay in that state, and can eject electrons, and in a solid the neighbours change the last few eV.", "method": "All-electron calculations in PySCF, spin-unrestricted, with scalar relativity (spin-free X2C), Gaussian nuclei, density fitting and no spin–orbit coupling. The basis is Dyall's uncontracted all-electron triple-zeta one, to which we added even-tempered diffuse functions, and d and f functions in its gaps. It has no counterpoise correction. Of the functionals, r²SCAN is the main one, and only ωB97M-V has a term for dispersion.", "search": "At each distance r²SCAN searched the spins and the numbers of filled σ, π, δ and φ orbitals, in the like double-zeta basis, with real orbitals and the symmetry C2v. It moved one electron at a time, tried the neighbouring distances' configurations and orbitals, and tried opposite spins on the two atoms. The other methods ranked up to twelve of its configurations within 2 eV of its lowest, in that basis. Its own lowest few and each of theirs were then run in the triple-zeta basis, where each method gives its lowest. They all start from r²SCAN's orbitals, so they can miss a state that it puts higher or lacks, as where Hartree–Fock would part the two spins further, or slide into another of the same symmetry. No solution's stability was tested, so one may be a saddle point, and too high. For each free atom, up to eight within 2 eV were run in every method. A d-block atom was also run from every high-spin filling of its s and d orbitals, and of their hybrids. Under about 100 eV, Hartree–Fock then made a like search of its own for the pair, and gives the lower of its two results. MP2 and CCSD(T) weren't run on that search's states.", "correlated_methods": "CCSD(T) is unrestricted MP2 in the triple-zeta basis, plus the difference between CCSD(T) and MP2 in the double-zeta one, without its highest empty orbitals. For the pair it's the lowest over the configurations that are lowest in r²SCAN, ωB97M-V or MP2. A run with an amplitude over 0.6 has broken down, and isn't counted, for the pair or for an atom. CCSD(T) also needs the same Hartree–Fock determinant in both bases. So under 100 eV it isn't given where a jump in the difference between their MP2 correlation energies suggests otherwise, as at about 0.2% of points. MP2 and CCSD(T) correlate the outer 25 of the 97 electrons, and are given only at distances where a gap still lies between those and the rest. In MP2 tests of four heavy pairs that freeze shallow shells, that raised the repulsion by up to 4% at 20 to 110 eV, and by up to 16% at a few eV.", "formulas": "ZBL, Kr–C and Molière aren't calculations of this pair. They're the general screened Coulomb formulas that simulators of sputtering and implantation use, with the last two on Firsov's screening length, as in SDTrimSP's manual (Mutzke et al., report IPP 2019-02).", "numerical_checks": "A sample of 89 pairs was searched again, about twice as widely. Atoms with open d shells are the hardest to search, and there is one such atom in 39 of those pairs, and two in 14. Of the sample's 1845 distances, the second search was over 0.05 eV lower at 5 (at worst by 0.08 eV, for Mg–La at 2.2 Å, or 4% of its energy of 2.11 eV), and the first at 4 (at worst by 0.12 eV, for Br–Zr at 2 Å, or 7.1% of its energy of -1.67 eV). At 24 test geometries of 12 pairs, a much finer grid, exact integrals on the same density, and dropping fewer nearly dependent functions each moved r²SCAN's repulsion by at most 0.004 eV, and at most 0.7%.", "lab_check": "This sort of pair hasn't been checked against measurements, which we have only for pairs of noble gases. Pairs of noble gases missed our check against 26 curves of 14 pairs, which were fitted to the scattering of fast beams between 1954 and 1974, and mostly come from one review (Leonas, Sov. Phys. Usp. 15, 266 (1973)). At the middles of those curves, from 0.4 to 78 eV, r²SCAN's closest approach is off by a mean 5.4% (the mark was 5%, the signed mean is +3.7% and the worst 13%), CCSD(T)'s by 5.4% and the ZBL formula's by 9.7%. In its changes between pairs, of a mean 0.61 Å, r²SCAN is off by 21% (the mark was a third), with the right sign in 219 of the 222 over 0.1 Å.", "doubts": ["Some of these results are doubtful; see the notes after them."], "free_atoms_in_r²SCAN": {"Cd": {"spin": 0, "highest_filled_level_eV": -5.84}, "In": {"spin": 1, "highest_filled_level_eV": -3.06}}, "energies_eV": [{"distance_Å": 0.35, "r²SCAN": 8953.2, "LDA": 8926.8, "PBE0": 8947.2, "ωB97M-V": 8952.9, "Hartree–Fock": 8968.8, "ZBL": 9126.8, "Kr–C": 8480.3, "Molière": 9550.8}, {"distance_Å": 0.4, "r²SCAN": 6188.1, "LDA": 6166.3, "PBE0": 6183.8, "ωB97M-V": 6188.3, "Hartree–Fock": 6202.9, "ZBL": 6300.2, "Kr–C": 5817.8, "Molière": 6851.1}, {"distance_Å": 0.45, "r²SCAN": 4480.8, "LDA": 4462.8, "PBE0": 4477.8, "ωB97M-V": 4481.6, "Hartree–Fock": 4495.4, "ZBL": 4471.5, "Kr–C": 4097.7, "Molière": 5020.6}, {"distance_Å": 0.5, "r²SCAN": 3341.1, "LDA": 3326.2, "PBE0": 3339.3, "ωB97M-V": 3342.7, "Hartree–Fock": 3355.3, "ZBL": 3246.0, "Kr–C": 2949.9, "Molière": 3737.4}, {"distance_Å": 0.6, "r²SCAN": 1905.1, "LDA": 1892.4, "PBE0": 1903.3, "ωB97M-V": 1906.2, "Hartree–Fock": 1918.2, "ZBL": 1802.7, "Kr–C": 1610.7, "Molière": 2141.2}, {"distance_Å": 0.7, "r²SCAN": 1094.9, "LDA": 1085.7, "PBE0": 1094.0, "ωB97M-V": 1096.5, "Hartree–Fock": 1105.2, "ZBL": 1055.3, "Kr–C": 927.4, "Molière": 1265.1}, {"distance_Å": 0.8, "r²SCAN": 659.0, "LDA": 652.6, "PBE0": 658.8, "ωB97M-V": 660.6, "Hartree–Fock": 667.5, "ZBL": 642.4, "Kr–C": 554.9, "Molière": 763.8}, {"distance_Å": 0.9, "r²SCAN": 415.6, "LDA": 410.8, "PBE0": 415.7, "ωB97M-V": 417.2, "Hartree–Fock": 422.5, "MP2": 418.0, "CCSD(T)": 419.2, "ZBL": 403.4, "Kr–C": 341.5, "Molière": 468.6}, {"distance_Å": 1.0, "r²SCAN": 270.1, "LDA": 266.4, "PBE0": 270.2, "ωB97M-V": 271.3, "Hartree–Fock": 275.2, "MP2": 271.9, "CCSD(T)": 272.7, "ZBL": 259.9, "Kr–C": 214.6, "Molière": 291.1}, {"distance_Å": 1.1, "r²SCAN": 178.2, "LDA": 175.0, "PBE0": 178.6, "ωB97M-V": 179.4, "Hartree–Fock": 183.4, "MP2": 179.6, "CCSD(T)": 180.4, "ZBL": 171.3, "Kr–C": 136.9, "Molière": 182.6}, {"distance_Å": 1.2, "r²SCAN": 116.5, "LDA": 114.1, "PBE0": 116.8, "ωB97M-V": 117.6, "Hartree–Fock": 120.2, "MP2": 116.7, "CCSD(T)": 117.8, "ZBL": 115.2, "Kr–C": 88.45, "Molière": 115.6}, {"distance_Å": 1.3, "r²SCAN": 75.47, "LDA": 73.74, "PBE0": 75.81, "ωB97M-V": 76.46, "Hartree–Fock": 78.03, "MP2": 75.37, "CCSD(T)": 76.3, "ZBL": 78.86, "Kr–C": 57.66, "Molière": 73.64}, {"distance_Å": 1.4, "r²SCAN": 49.15, "LDA": 47.9, "PBE0": 49.54, "ωB97M-V": 50.06, "Hartree–Fock": 51.06, "MP2": 48.93, "CCSD(T)": 49.74, "ZBL": 54.9, "Kr–C": 37.87, "Molière": 47.2}, {"distance_Å": 1.5, "r²SCAN": 32.28, "LDA": 31.16, "PBE0": 32.7, "ωB97M-V": 33.12, "Hartree–Fock": 33.79, "MP2": 32.05, "CCSD(T)": 32.76, "ZBL": 38.81, "Kr–C": 25.03, "Molière": 30.41}, {"distance_Å": 1.6, "r²SCAN": 21.32, "LDA": 20.18, "PBE0": 21.69, "ωB97M-V": 21.95, "Hartree–Fock": 22.65, "MP2": 21.06, "CCSD(T)": 21.66, "ZBL": 27.82, "Kr–C": 16.62, "Molière": 19.68}, {"distance_Å": 1.8, "r²SCAN": 9.16, "LDA": 8.308, "PBE0": 9.513, "ωB97M-V": 9.709, "Hartree–Fock": 10.64, "MP2": 9.022, "CCSD(T)": 9.467, "ZBL": 14.81, "Kr–C": 7.424, "Molière": 8.333}, {"distance_Å": 2.0, "r²SCAN": 3.785, "LDA": 3.124, "PBE0": 4.091, "ωB97M-V": 4.254, "Hartree–Fock": 5.265, "MP2": 3.73, "CCSD(T)": 4.098, "ZBL": 8.197, "Kr–C": 3.36, "Molière": 3.573}, {"distance_Å": 2.2, "r²SCAN": 1.353, "LDA": 0.835, "PBE0": 1.605, "ωB97M-V": 1.75, "Hartree–Fock": 2.571, "MP2": 1.379, "CCSD(T)": 1.652, "ZBL": 4.676, "Kr–C": 1.536, "Molière": 1.548}, {"distance_Å": 2.4, "r²SCAN": 0.257, "LDA": -0.153, "PBE0": 0.458, "ωB97M-V": 0.592, "Hartree–Fock": 1.252, "MP2": 0.344, "CCSD(T)": 0.534, "ZBL": 2.729, "Kr–C": 0.708, "Molière": 0.676}, {"distance_Å": 2.6, "r²SCAN": -0.207, "LDA": -0.536, "PBE0": -0.052, "ωB97M-V": 0.072, "Hartree–Fock": 0.606, "MP2": -0.056, "CCSD(T)": 0.037, "ZBL": 1.62, "Kr–C": 0.329, "Molière": 0.297}, {"distance_Å": 2.8, "r²SCAN": -0.368, "LDA": -0.637, "PBE0": -0.251, "ωB97M-V": -0.143, "Hartree–Fock": 0.294, "MP2": -0.059, "CCSD(T)": -0.127, "ZBL": 0.974, "Kr–C": 0.154, "Molière": 0.132}], "closest_approach": {"about": "The turning point of a head-on collision with that energy in the centre-of-mass frame, by interpolating each method's energies.", "values": [{"energy_eV": 1, "distance_Å": {"r²SCAN": 2.249, "LDA": 2.178, "PBE0": 2.286, "ωB97M-V": 2.311, "Hartree–Fock": 2.462, "MP2": 2.255, "CCSD(T)": 2.297, "ZBL": 2.79, "Kr–C": 2.311, "Molière": 2.305}, "formulas'_errors_in_%_of_r²SCAN's_distance": {"ZBL": 24.1, "Kr–C": 2.8, "Molière": 2.5}, "of_the_methods_but_Hartree–Fock": {"spread_in_%_of_r²SCAN's_distance": 5.9, "against_ZBL": "all stop the atoms closer together"}}, {"energy_eV": 3, "distance_Å": {"r²SCAN": 2.049, "LDA": 2.008, "PBE0": 2.07, "ωB97M-V": 2.081, "Hartree–Fock": 2.157, "MP2": 2.047, "CCSD(T)": 2.071, "ZBL": 2.364, "Kr–C": 2.029, "Molière": 2.042}, "formulas'_errors_in_%_of_r²SCAN's_distance": {"ZBL": 15.4, "Kr–C": -1.0, "Molière": -0.4}, "of_the_methods_but_Hartree–Fock": {"spread_in_%_of_r²SCAN's_distance": 3.6, "against_ZBL": "all stop the atoms closer together"}}, {"energy_eV": 10, "distance_Å": {"r²SCAN": 1.779, "LDA": 1.759, "PBE0": 1.788, "ωB97M-V": 1.793, "Hartree–Fock": 1.817, "MP2": 1.776, "CCSD(T)": 1.787, "ZBL": 1.931, "Kr–C": 1.726, "Molière": 1.757}, "formulas'_errors_in_%_of_r²SCAN's_distance": {"ZBL": 8.5, "Kr–C": -3.0, "Molière": -1.2}, "of_the_methods_but_Hartree–Fock": {"spread_in_%_of_r²SCAN's_distance": 1.9, "against_ZBL": "all stop the atoms closer together"}}, {"energy_eV": 30, "distance_Å": {"r²SCAN": 1.518, "LDA": 1.509, "PBE0": 1.521, "ωB97M-V": 1.524, "Hartree–Fock": 1.529, "MP2": 1.516, "CCSD(T)": 1.521, "ZBL": 1.577, "Kr–C": 1.456, "Molière": 1.503}, "formulas'_errors_in_%_of_r²SCAN's_distance": {"ZBL": 3.9, "Kr–C": -4.1, "Molière": -1.0}, "of_the_methods_but_Hartree–Fock": {"spread_in_%_of_r²SCAN's_distance": 1.0, "against_ZBL": "all stop the atoms closer together"}}, {"energy_eV": 100, "distance_Å": {"r²SCAN": 1.235, "LDA": 1.23, "PBE0": 1.236, "ωB97M-V": 1.238, "Hartree–Fock": 1.243, "MP2": 1.235, "CCSD(T)": 1.238, "ZBL": 1.237, "Kr–C": 1.172, "Molière": 1.232}, "formulas'_errors_in_%_of_r²SCAN's_distance": {"ZBL": 0.1, "Kr–C": -5.1, "Molière": -0.3}, "of_the_methods_but_Hartree–Fock": {"spread_in_%_of_r²SCAN's_distance": 0.6, "against_ZBL": "they disagree on the sign"}}, {"energy_eV": 300, "distance_Å": {"r²SCAN": 0.975, "LDA": 0.972, "PBE0": 0.975, "ωB97M-V": 0.976, "Hartree–Fock": 0.979, "MP2": 0.977, "CCSD(T)": 0.977, "ZBL": 0.967, "Kr–C": 0.927, "Molière": 0.994}, "formulas'_errors_in_%_of_r²SCAN's_distance": {"ZBL": -0.9, "Kr–C": -4.9, "Molière": 1.9}, "of_the_methods_but_Hartree–Fock": {"spread_in_%_of_r²SCAN's_distance": 0.5, "against_ZBL": "all stop the atoms farther apart"}}, {"energy_eV": 1000, "distance_Å": {"r²SCAN": 0.717, "LDA": 0.716, "PBE0": 0.717, "ωB97M-V": 0.718, "Hartree–Fock": 0.719, "ZBL": 0.711, "Kr–C": 0.686, "Molière": 0.746}, "formulas'_errors_in_%_of_r²SCAN's_distance": {"ZBL": -0.9, "Kr–C": -4.4, "Molière": 4.0}, "of_the_methods_but_Hartree–Fock": {"spread_in_%_of_r²SCAN's_distance": 0.3, "against_ZBL": "all stop the atoms farther apart"}}, {"energy_eV": 3000, "distance_Å": {"r²SCAN": 0.519, "LDA": 0.518, "PBE0": 0.519, "ωB97M-V": 0.519, "Hartree–Fock": 0.52, "ZBL": 0.513, "Kr–C": 0.4974, "Molière": 0.539}, "formulas'_errors_in_%_of_r²SCAN's_distance": {"ZBL": -1.1, "Kr–C": -4.1, "Molière": 3.8}, "of_the_methods_but_Hartree–Fock": {"spread_in_%_of_r²SCAN's_distance": 0.2, "against_ZBL": "all stop the atoms farther apart"}}]}, "momentum_transfer_cross_section": {"about": "The classical scattering integral of 1 − cos θ over the impact area, at that energy in the centre-of-mass frame, by our own quadrature. A calculated curve counts only where it's positive, so the pair's attraction is left out. The nuclear stopping is the energy that the moving atom loses to one at rest, integrated over the impact area, and so is that area times half its loss in a head-on collision. It's for the elements' mean masses, and leaves out electronic stopping.", "values": [{"energy_eV": 100, "area_Å²": {"r²SCAN": 5.43, "LDA": 5.4, "PBE0": 5.44, "ωB97M-V": 5.46, "Hartree–Fock": 5.48, "MP2": 5.43, "CCSD(T)": 5.45, "ZBL": 5.55, "Kr–C": 4.92, "Molière": 5.37}, "formulas'_errors_in_%_of_r²SCAN's_area": {"ZBL": 2.1, "Kr–C": -9.5, "Molière": -1.3}, "nuclear_stopping": {"Cd on In": {"energy_in_the_laboratory_eV": 198, "eV_Å²": {"r²SCAN": 538.0, "ZBL": 549.0}}, "In on Cd": {"energy_in_the_laboratory_eV": 202, "eV_Å²": {"r²SCAN": 549.0, "ZBL": 561.0}}}}, {"energy_eV": 300, "area_Å²": {"r²SCAN": 3.54, "LDA": 3.51, "PBE0": 3.54, "ωB97M-V": 3.54, "Hartree–Fock": 3.57, "MP2": 3.55, "CCSD(T)": 3.55, "ZBL": 3.46, "Kr–C": 3.17, "Molière": 3.58}, "formulas'_errors_in_%_of_r²SCAN's_area": {"ZBL": -2.2, "Kr–C": -10.4, "Molière": 1.4}, "nuclear_stopping": {"Cd on In": {"energy_in_the_laboratory_eV": 594, "eV_Å²": {"r²SCAN": 1050.0, "ZBL": 1030.0}}, "In on Cd": {"energy_in_the_laboratory_eV": 606, "eV_Å²": {"r²SCAN": 1070.0, "ZBL": 1050.0}}}}, {"energy_eV": 1000, "area_Å²": {"r²SCAN": 1.97, "LDA": 1.96, "PBE0": 1.97, "ωB97M-V": 1.97, "Hartree–Fock": 1.98, "ZBL": 1.93, "Kr–C": 1.8, "Molière": 2.11}, "formulas'_errors_in_%_of_r²SCAN's_area": {"ZBL": -1.9, "Kr–C": -8.7, "Molière": 7.1}, "nuclear_stopping": {"Cd on In": {"energy_in_the_laboratory_eV": 1979, "eV_Å²": {"r²SCAN": 1950.0, "ZBL": 1910.0}}, "In on Cd": {"energy_in_the_laboratory_eV": 2021, "eV_Å²": {"r²SCAN": 1990.0, "ZBL": 1950.0}}}}, {"energy_eV": 3000, "area_Å²": {"r²SCAN": 1.08, "LDA": 1.07, "PBE0": 1.08, "ωB97M-V": 1.08, "Hartree–Fock": 1.08, "ZBL": 1.05, "Kr–C": 0.981, "Molière": 1.16}, "formulas'_errors_in_%_of_r²SCAN's_area": {"ZBL": -2.9, "Kr–C": -8.9, "Molière": 8.0}, "nuclear_stopping": {"Cd on In": {"energy_in_the_laboratory_eV": 5937, "eV_Å²": {"r²SCAN": 3200.0, "ZBL": 3100.0}}, "In on Cd": {"energy_in_the_laboratory_eV": 6064, "eV_Å²": {"r²SCAN": 3260.0, "ZBL": 3170.0}}}}]}, "electronic_states": {"about": "In r²SCAN. The screening is the energy as a share of the bare nuclei's repulsion. The spin is the excess of electrons with one spin over those with the other, or 2S. Where S² is well over S(S + 1), the determinant mixes several spin states, and its spin needn't be the true ground state's. Other methods' spins are given where their lowest configuration's differs. A dipole is positive if the second atom's end is. The next configuration's energy is over the lowest's, and is given only where one that was run lies within 1 eV. It has to differ in its numbers of σ, π, δ or φ electrons, or of doubly filled orbitals.", "values": [{"distance_Å": 0.35, "screening": 0.0925, "electrons": "36 σ, 38 π, 19 δ, 4 φ", "spin": 3, "S²": 3.77, "highest_filled_level_eV": -5.14, "dipole_D": -0.5, "next_configuration_eV": 0.77, "starts_tried": 18}, {"distance_Å": 0.4, "screening": 0.0731, "electrons": "36 σ, 37 π, 20 δ, 4 φ", "spin": 1, "S²": 0.76, "highest_filled_level_eV": -3.91, "dipole_D": -0.5, "next_configuration_eV": 0.62, "starts_tried": 16}, {"distance_Å": 0.45, "screening": 0.0595, "electrons": "36 σ, 37 π, 20 δ, 4 φ", "spin": 1, "S²": 0.77, "highest_filled_level_eV": -4.37, "dipole_D": -0.59, "next_configuration_eV": 0.59, "starts_tried": 19}, {"distance_Å": 0.5, "screening": 0.0493, "electrons": "36 σ, 39 π, 20 δ, 2 φ", "spin": 1, "S²": 1.75, "highest_filled_level_eV": -5.57, "dipole_D": -0.75, "spin_in_other_methods": {"LDA": 3, "PBE0": 3, "ωB97M-V": 3, "Hartree–Fock": 3}, "next_configuration_eV": 0.06, "starts_tried": 20}, {"distance_Å": 0.6, "screening": 0.0338, "electrons": "38 σ, 40 π, 19 δ", "spin": 1, "S²": 0.76, "highest_filled_level_eV": -4.19, "dipole_D": 0.29, "starts_tried": 21}, {"distance_Å": 0.7, "screening": 0.0226, "electrons": "38 σ, 43 π, 16 δ", "spin": 1, "S²": 0.76, "highest_filled_level_eV": -3.25, "dipole_D": 0.27, "spin_in_other_methods": {"Hartree–Fock": 3}, "starts_tried": 19}, {"distance_Å": 0.8, "screening": 0.0156, "electrons": "38 σ, 43 π, 16 δ", "spin": 1, "S²": 0.75, "highest_filled_level_eV": -5.54, "dipole_D": 0.38, "starts_tried": 8}, {"distance_Å": 0.9, "screening": 0.011, "electrons": "37 σ, 44 π, 16 δ", "spin": 1, "S²": 0.76, "highest_filled_level_eV": -6.92, "dipole_D": -0.02, "starts_tried": 7}, {"distance_Å": 1.0, "screening": 0.00798, "electrons": "38 σ, 43 π, 16 δ", "spin": 1, "S²": 0.76, "highest_filled_level_eV": -6.44, "dipole_D": 0.41, "next_configuration_eV": 0.03, "starts_tried": 8}, {"distance_Å": 1.1, "screening": 0.00579, "electrons": "38 σ, 43 π, 16 δ", "spin": 1, "S²": 0.76, "highest_filled_level_eV": -5.2, "dipole_D": -0.01, "starts_tried": 12}, {"distance_Å": 1.2, "screening": 0.00413, "electrons": "39 σ, 42 π, 16 δ", "spin": 3, "S²": 3.75, "highest_filled_level_eV": -5.08, "dipole_D": 0.21, "next_configuration_eV": 0.88, "starts_tried": 13}, {"distance_Å": 1.3, "screening": 0.0029, "electrons": "39 σ, 42 π, 16 δ", "spin": 3, "S²": 3.76, "highest_filled_level_eV": -5.3, "dipole_D": 0.13, "starts_tried": 11}, {"distance_Å": 1.4, "screening": 0.00203, "electrons": "39 σ, 42 π, 16 δ", "spin": 3, "S²": 3.76, "highest_filled_level_eV": -4.99, "dipole_D": 0.04, "next_configuration_eV": 0.64, "starts_tried": 12}, {"distance_Å": 1.5, "screening": 0.00143, "electrons": "39 σ, 42 π, 16 δ", "spin": 3, "S²": 3.76, "highest_filled_level_eV": -4.78, "dipole_D": -0.07, "spin_in_other_methods": {"LDA": 1}, "next_configuration_eV": 0.24, "starts_tried": 13}, {"distance_Å": 1.6, "screening": 0.00101, "electrons": "40 σ, 41 π, 16 δ", "spin": 1, "S²": 0.76, "highest_filled_level_eV": -4.53, "dipole_D": 0.04, "spin_in_other_methods": {"Hartree–Fock": 3}, "next_configuration_eV": 0.08, "starts_tried": 12}, {"distance_Å": 1.8, "screening": 0.000487, "electrons": "40 σ, 41 π, 16 δ", "spin": 1, "S²": 0.76, "highest_filled_level_eV": -4.22, "dipole_D": -0.17, "spin_in_other_methods": {"Hartree–Fock": 3}, "next_configuration_eV": 0.57, "starts_tried": 12}, {"distance_Å": 2.0, "screening": 0.000224, "electrons": "40 σ, 41 π, 16 δ", "spin": 1, "S²": 0.76, "highest_filled_level_eV": -3.99, "dipole_D": -0.31, "next_configuration_eV": 0.97, "starts_tried": 12}, {"distance_Å": 2.2, "screening": 8.79e-05, "electrons": "40 σ, 41 π, 16 δ", "spin": 1, "S²": 0.76, "highest_filled_level_eV": -3.8, "dipole_D": -0.4, "starts_tried": 12}, {"distance_Å": 2.4, "screening": 1.82e-05, "electrons": "40 σ, 41 π, 16 δ", "spin": 1, "S²": 0.76, "highest_filled_level_eV": -3.63, "dipole_D": -0.44, "next_configuration_eV": 0.92, "starts_tried": 12}, {"distance_Å": 2.6, "screening": -1.59e-05, "electrons": "40 σ, 41 π, 16 δ", "spin": 1, "S²": 0.76, "highest_filled_level_eV": -3.49, "dipole_D": -0.44, "next_configuration_eV": 0.66, "starts_tried": 12}, {"distance_Å": 2.8, "screening": -3.04e-05, "electrons": "40 σ, 41 π, 16 δ", "spin": 1, "S²": 0.76, "highest_filled_level_eV": -3.37, "dipole_D": -0.44, "next_configuration_eV": 0.45, "starts_tried": 12}]}, "convergence_with_the_basis": [{"distance_Å": 0.5, "r²SCAN_eV": {"double_zeta": 3371.3, "triple_zeta": 3341.1, "quadruple_zeta": 3320.6}, "triple_over_quadruple_in_%": 0.6}, {"distance_Å": 1.0, "r²SCAN_eV": {"double_zeta": 275.3, "triple_zeta": 270.1, "quadruple_zeta": 269.0}, "triple_over_quadruple_in_%": 0.4}, {"distance_Å": 1.5, "r²SCAN_eV": {"double_zeta": 32.74, "triple_zeta": 32.28, "quadruple_zeta": 32.19}, "triple_over_quadruple_in_%": 0.3}, {"distance_Å": 2.0, "r²SCAN_eV": {"double_zeta": 3.876, "triple_zeta": 3.785, "quadruple_zeta": 3.765}, "triple_over_quadruple_in_%": 0.5}], "against_VASP": {"about": "How close VASP's PAW files can come. These are other runs than those above: r²SCAN without spin and with Fermi smearing of 0.3 eV, for the pair and its atoms, so that both codes treat spin and occupations alike. The values are free energies. VASP had its PBE-made files, a cubic box of 11 Å and the stated cutoff. Its error is against PySCF with all electrons, and includes those of its frozen cores, its overlapping spheres, its cutoff and its box, and that of PySCF's basis. The box's reached 3.5% in tests with Cs, at 3 eV. VASP's error is given as a percentage only where the all-electron repulsion is over 3 eV. A null is a run that didn't converge or finish, as VASP's may not where its spheres overlap far.", "values": [{"distance_Å": 1.0, "all_electrons_eV": 270.0, "VASP_eV": {"Cd and In at 400 eV": 40.35, "Cd and In_d at 400 eV": 147.7, "Cd_sv_GW and In_sv_GW at 900 eV": 288.5}, "error_in_%": {"Cd and In at 400 eV": -85.1, "Cd and In_d at 400 eV": -45.3, "Cd_sv_GW and In_sv_GW at 900 eV": 6.9}}, {"distance_Å": 1.1, "all_electrons_eV": 178.3, "VASP_eV": {"Cd and In at 400 eV": 27.87, "Cd and In_d at 400 eV": 99.03, "Cd_sv_GW and In_sv_GW at 900 eV": 178.0}, "error_in_%": {"Cd and In at 400 eV": -84.4, "Cd and In_d at 400 eV": -44.5, "Cd_sv_GW and In_sv_GW at 900 eV": -0.1}}, {"distance_Å": 1.2, "all_electrons_eV": 117.0, "VASP_eV": {"Cd and In at 400 eV": 20.76, "Cd and In_d at 400 eV": 68.76, "Cd_sv_GW and In_sv_GW at 900 eV": 113.8}, "error_in_%": {"Cd and In at 400 eV": -82.3, "Cd and In_d at 400 eV": -41.2, "Cd_sv_GW and In_sv_GW at 900 eV": -2.7}}, {"distance_Å": 1.3, "all_electrons_eV": 76.08, "VASP_eV": {"Cd and In at 400 eV": 16.63, "Cd and In_d at 400 eV": 49.23, "Cd_sv_GW and In_sv_GW at 900 eV": 74.51}, "error_in_%": {"Cd and In at 400 eV": -78.1, "Cd and In_d at 400 eV": -35.3, "Cd_sv_GW and In_sv_GW at 900 eV": -2.1}}, {"distance_Å": 1.4, "all_electrons_eV": 49.58, "VASP_eV": {"Cd and In at 400 eV": 14.01, "Cd and In_d at 400 eV": 35.89, "Cd_sv_GW and In_sv_GW at 900 eV": 49.18}, "error_in_%": {"Cd and In at 400 eV": -71.7, "Cd and In_d at 400 eV": -27.6, "Cd_sv_GW and In_sv_GW at 900 eV": -0.8}}, {"distance_Å": 1.5, "all_electrons_eV": 32.45, "VASP_eV": {"Cd and In at 400 eV": 12.01, "Cd and In_d at 400 eV": 26.23, "Cd_sv_GW and In_sv_GW at 900 eV": 32.44}, "error_in_%": {"Cd and In at 400 eV": -63.0, "Cd and In_d at 400 eV": -19.2, "Cd_sv_GW and In_sv_GW at 900 eV": 0.0}}, {"distance_Å": 1.6, "all_electrons_eV": 21.3, "VASP_eV": {"Cd and In at 400 eV": 10.18, "Cd and In_d at 400 eV": 18.94, "Cd_sv_GW and In_sv_GW at 900 eV": 21.36}, "error_in_%": {"Cd and In at 400 eV": -52.2, "Cd and In_d at 400 eV": -11.1, "Cd_sv_GW and In_sv_GW at 900 eV": 0.3}}, {"distance_Å": 1.8, "all_electrons_eV": 9.168, "VASP_eV": {"Cd and In at 400 eV": 6.537, "Cd and In_d at 400 eV": 9.195, "Cd_sv_GW and In_sv_GW at 900 eV": 9.184}, "error_in_%": {"Cd and In at 400 eV": -28.7, "Cd and In_d at 400 eV": 0.3, "Cd_sv_GW and In_sv_GW at 900 eV": 0.2}}, {"distance_Å": 2.0, "all_electrons_eV": 3.798, "VASP_eV": {"Cd and In at 400 eV": 3.419, "Cd and In_d at 400 eV": 3.947, "Cd_sv_GW and In_sv_GW at 900 eV": 3.79}, "error_in_%": {"Cd and In at 400 eV": -10.0, "Cd and In_d at 400 eV": 3.9, "Cd_sv_GW and In_sv_GW at 900 eV": -0.2}}, {"distance_Å": 2.2, "all_electrons_eV": 1.368, "VASP_eV": {"Cd and In at 400 eV": 1.356, "Cd and In_d at 400 eV": 1.423, "Cd_sv_GW and In_sv_GW at 900 eV": 1.359}}, {"distance_Å": 2.4, "all_electrons_eV": 0.268, "VASP_eV": {"Cd and In at 400 eV": 0.273, "Cd and In_d at 400 eV": 0.286, "Cd_sv_GW and In_sv_GW at 900 eV": 0.265}}]}, "notes_on_the_results": {"doubts": ["At 1.1 Å a coupled-cluster amplitude is over 0.25, so one determinant describes the pair poorly, and MP2 and CCSD(T) are less sure there."]}, "run_times": ["a free atom's levels in PySCF, in r²SCAN and then Hartree–Fock, to choose its frozen core, 2 runs (1 atoms): 3 s each on 16 vCPUs (AMD EPYC).", "all-electron runs of a free atom in PySCF: a search of its configurations in r²SCAN, and then LDA, PBE0, ωB97M-V, Hartree–Fock, MP2 and CCSD(T), 2 runs (1 atoms): 19 to 30 s each on 16 vCPUs (AMD EPYC, Intel Xeon).", "all-electron runs of the pair at each distance in PySCF: a search of its configurations in r²SCAN, and then LDA, PBE0, ωB97M-V, Hartree–Fock, MP2 and CCSD(T) (2 atoms): 2,564 s on 32 vCPUs (AMD EPYC).", "a search of the pair's configurations, in all-electron Hartree–Fock in PySCF (2 atoms): 2,086 s on 16 vCPUs (Intel Xeon).", "all-electron r²SCAN single points without spin in PySCF, of the pair and its atoms (2 atoms): 183 s on 16 vCPUs (Intel Xeon)."]}